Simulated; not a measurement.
{"material": "amorphous NbYO₄ on 4H-SiC", "family": "amorphous insulators on GaN and silicon carbide", "design": {"channel": "4H-SiC", "host": "Y", "guest": "Nb", "share": 0.5, "nitrogen": 0}, "what": "one periodic stack of amorphous NbYO₄ and 4H-SiC(0001), with two interfaces", "formula": "Nb15Y15C120H24O72Si120", "method": "Quenched from the melt with the learned potential PET-MAD, and partly relaxed in r²SCAN with the channel's inner planes held. The barriers use this stack's line-up, HSE06 edges for the channel, and dielectric-dependent PBE0 edges for the vibrating glass. The channel is two mirrored halves, whose backs are capped with hydrogen and face each other across a gap.", "check_against_measurements": {"summary": "Barriers for holes were compared with 18 photoemission values from three groups, mostly of simple oxides on GaN. A change of insulator within one group's values was 0.63 eV off, against 1.03 eV for predicting no change, but among the metal oxides alone it was hardly better than predicting no change. Barriers for electrons failed the same check (1.6 eV off, no better than no change), and oxynitrides, the interface's own dipole and the other properties are unchecked.", "properties": {"barrier for holes": {"bar": "missed, with an error in a change of 0.63 eV, where 0.5 was allowed and predicting no change gives 1.03", "least_change_taken_as_resolved": "0.65 eV"}}, "failed": {"barrier for electrons": "an error in a change of 1.63 eV, against a bar of 0.50 and 1.60 for predicting no change"}}, "known_limit": "Against 12 measured cases on GaN and SiC, ten of this method's conduction edges were within about 0.8 eV, as often high as low. MgO's was about 3 eV too low, and that of an oxide of Al and Ti 1.5 eV too high. So a change in the barrier for electrons between insulators was no better than predicting none.", "caveats": ["By our own rule, a cell is partly crystallised if its cations' strongest Bragg peak is over half a perfect crystal's. Glassy ones have 0.15 to 0.4 of it, and some lie between.", "The hybrid's gaps of these glasses can miss those of real films by about 2 eV either way. Silica's is 9.9 eV against a measured 8.9 (Afanas'ev and Stesmans, 2000), and MgO's barriers on GaN are 2.3 eV for holes and 0.1 for electrons, against a measured 1.2 and 2.8 (Supardan and colleagues, 2019)."], "quench_ps": 13.8, "partly_crystallised": false, "strongest_bragg_peak_of_the_cations": 0.278, "barriers_ev": {"electrons": -0.036, "holes": 2.354}, "r2scan_gap_at_one_k_point_ev": 2.161, "largest_force_left_ev_angstrom": 0.345, "structure_from_learned_potential": {"lattice_angstrom": [[9.228, 5.328, 0.0], [-9.228, 5.328, 0.0], [0.0, 0.0, 44.101]], "sites_fractional": [["Si", 0.9975, 0.499, 0.6198], ["Si", 0.1702, 0.8365, 0.6218], ["Si", 0.9984, 0.9988, 0.622], ["Si", 0.1622, 0.3326, 0.621], ["Si", 0.3347, 0.6626, 0.6231], ["Si", 0.3368, 0.1703, 0.6198], ["Si", 0.5029, 0.4995, 0.624], ["Si", 0.6716, 0.8359, 0.6219], ["Si", 0.4996, 0.9988, 0.6197], ["Si", 0.6673, 0.3342, 0.6218], ["Si", 0.8363, 0.6654, 0.6216], ["Si", 0.833, 0.1649, 0.6193], ["C", 0.1689, 0.6677, 0.6086], ["C", 0.3339, 0.0014, 0.6062], ["C", 0.166, 0.1662, 0.608], ["C", 0.3345, 0.4978, 0.6081], ["C", 0.5008, 0.8308, 0.6077], ["C", 0.5017, 0.3359, 0.607], ["C", 0.6677, 0.6668, 0.6084], ["C", 0.8349, 0.9994, 0.6063], ["C", 0.6662, 0.1663, 0.6069], ["C", 0.833, 0.4993, 0.6061], ["C", 0.0029, 0.8346, 0.6079], ["C", 0.9987, 0.3332, 0.6057], ["Si", 0.1673, 0.6671, 0.5648], ["Si", 0.3332, 0.0002, 0.5639], ["Si", 0.1663, 0.1665, 0.5646], ["Si", 0.334, 0.4998, 0.565], ["Si", 0.5001, 0.8323, 0.5646], ["Si", 0.5005, 0.3344, 0.5644], ["Si", 0.6662, 0.6663, 0.5651], ["Si", 0.8335, 0.9994, 0.564], ["Si", 0.6666, 0.167, 0.5642], ["Si", 0.8329, 0.4997, 0.564], ["Si", 0.0006, 0.8336, 0.5647], ["Si", 0.9998, 0.3334, 0.5637], ["C", 0.1667, 0.5, 0.5501], ["C", 0.3333, 0.8333, 0.5501], ["C", 0.1667, 1.0, 0.5501], ["C", 0.3333, 0.3333, 0.5501], ["C", 0.5, 0.6667, 0.5501], ["C", 0.5, 0.1667, 0.5501], ["C", 0.6667, 0.5, 0.5501], ["C", 0.8333, 0.8333, 0.5501], ["C", 0.6667, 1.0, 0.5501], ["C", 0.8333, 0.3333, 0.5501], ["C", 0.0, 0.6667, 0.5501], ["C", 0.0, 0.1667, 0.5501], ["Si", 0.1667, 0.5, 0.5072], ["Si", 0.3333, 0.8333, 0.5072], ["Si", 0.1667, 1.0, 0.5072], ["Si", 0.3333, 0.3333, 0.5072], ["Si", 0.5, 0.6667, 0.5072], ["Si", 0.5, 0.1667, 0.5072], ["Si", 0.6667, 0.5, 0.5072], ["Si", 0.8333, 0.8333, 0.5072], ["Si", 0.6667, 1.0, 0.5072], ["Si", 0.8333, 0.3333, 0.5072], ["Si", 0.0, 0.6667, 0.5072], ["Si", 0.0, 0.1667, 0.5072], ["C", 0.1667, 0.6667, 0.4929], ["C", 0.3333, 0.0, 0.4929], ["C", 0.1667, 0.1667, 0.4929], ["C", 0.3333, 0.5, 0.4929], ["C", 0.5, 0.8333, 0.4929], ["C", 0.5, 0.3333, 0.4929], ["C", 0.6667, 0.6667, 0.4929], ["C", 0.8333, 0.0, 0.4929], ["C", 0.6667, 0.1667, 0.4929], ["C", 0.8333, 0.5, 0.4929], ["C", 0.0, 0.8333, 0.4929], ["C", 0.0, 0.3333, 0.4929], ["Si", 0.1667, 0.6667, 0.4501], ["Si", 0.3333, 0.0, 0.4501], ["Si", 0.1667, 0.1667, 0.4501], ["Si", 0.3333, 0.5, 0.4501], ["Si", 0.5, 0.8333, 0.4501], ["Si", 0.5, 0.3333, 0.4501], ["Si", 0.6667, 0.6667, 0.4501], ["Si", 0.8333, 0.0, 0.4501], ["Si", 0.6667, 0.1667, 0.4501], ["Si", 0.8333, 0.5, 0.4501], ["Si", 0.0, 0.8333, 0.4501], ["Si", 0.0, 0.3333, 0.4501], ["C", 1.0, 0.5, 0.436], ["C", 0.1667, 0.8333, 0.436], ["C", 0.0, 0.0, 0.436], ["C", 0.1667, 0.3333, 0.436], ["C", 0.3333, 0.6667, 0.436], ["C", 0.3333, 0.1667, 0.436], ["C", 0.5, 0.5, 0.436], ["C", 0.6667, 0.8333, 0.436], ["C", 0.5, 1.0, 0.436], ["C", 0.6667, 0.3333, 0.436], ["C", 0.8333, 0.6667, 0.436], ["C", 0.8333, 0.1667, 0.436], ["Si", 1.0, 0.5, 0.393], ["Si", 0.1667, 0.8333, 0.393], ["Si", 0.0, 0.0, 0.393], ["Si", 0.1667, 0.3333, 0.393], ["Si", 0.3333, 0.6667, 0.393], ["Si", 0.3333, 0.1667, 0.393], ["Si", 0.5, 0.5, 0.393], ["Si", 0.6667, 0.8333, 0.393], ["Si", 0.5, 1.0, 0.393], ["Si", 0.6667, 0.3333, 0.393], ["Si", 0.8333, 0.6667, 0.393], ["Si", 0.8333, 0.1667, 0.393], ["C", 0.1667, 0.6667, 0.3787], ["C", 0.3333, 0.0, 0.3787], ["C", 0.1667, 0.1667, 0.3787], ["C", 0.3333, 0.5, 0.3787], ["C", 0.5, 0.8333, 0.3787], ["C", 0.5, 0.3333, 0.3787], ["C", 0.6667, 0.6667, 0.3787], ["C", 0.8333, 0.0, 0.3787], ["C", 0.6667, 0.1667, 0.3787], ["C", 0.8333, 0.5, 0.3787], ["C", 0.0, 0.8333, 0.3787], ["C", 0.0, 0.3333, 0.3787], ["H", 0.1667, 0.6667, 0.3545], ["H", 0.3333, 0.0, 0.3545], ["H", 0.1667, 0.1667, 0.3545], ["H", 0.3333, 0.5, 0.3545], ["H", 0.5, 0.8333, 0.3545], ["H", 0.5, 0.3333, 0.3545], ["H", 0.6667, 0.6667, 0.3545], ["H", 0.8333, 0.0, 0.3545], ["H", 0.6667, 0.1667, 0.3545], ["H", 0.8333, 0.5, 0.3545], ["H", 0.0, 0.8333, 0.3545], ["H", 0.0, 0.3333, 0.3545], ["Si", 0.9981, 0.5057, 0.0002], ["Si", 0.1705, 0.8423, 0.0014], ["Si", 0.0021, 0.0038, 0.9997], ["Si", 0.165, 0.3381, 0.9982], ["Si", 0.3259, 0.6654, 0.9982], ["Si", 0.3326, 0.1738, 0.9994], ["Si", 0.5, 0.5071, 0.9982], ["Si", 0.6657, 0.8372, 0.0079], ["Si", 0.5003, 0.009, 0.9982], ["Si", 0.6608, 0.3372, 0.9997], ["Si", 0.8388, 0.6762, 0.9994], ["Si", 0.8321, 0.177, 0.9992], ["C", 0.166, 0.6712, 0.0143], ["C", 0.3358, 0.0068, 0.0148], ["C", 0.1637, 0.1711, 0.0139], ["C", 0.3323, 0.5041, 0.0131], ["C", 0.4963, 0.8352, 0.0122], ["C", 0.4982, 0.341, 0.0144], ["C", 0.6696, 0.6717, 0.0144], ["C", 0.8338, 0.0064, 0.0131], ["C", 0.6658, 0.1714, 0.0143], ["C", 0.8316, 0.5058, 0.0136], ["C", 0.0015, 0.8392, 0.015], ["C", 0.9996, 0.3392, 0.0141], ["Si", 0.1664, 0.6668, 0.057], ["Si", 0.3342, 0.0019, 0.0569], ["Si", 0.1665, 0.1676, 0.0566], ["Si", 0.3325, 0.4999, 0.0562], ["Si", 0.4982, 0.8333, 0.0571], ["Si", 0.4992, 0.3344, 0.0567], ["Si", 0.6672, 0.6664, 0.0577], ["Si", 0.8344, 0.002, 0.0575], ["Si", 0.6663, 0.168, 0.0567], ["Si", 0.8331, 0.5009, 0.0567], ["Si", 0.0007, 0.8345, 0.0573], ["Si", 1.0, 0.3347, 0.0567], ["C", 0.1667, 0.5, 0.0712], ["C", 0.3333, 0.8333, 0.0712], ["C", 0.1667, 1.0, 0.0712], ["C", 0.3333, 0.3333, 0.0712], ["C", 0.5, 0.6667, 0.0712], ["C", 0.5, 0.1667, 0.0712], ["C", 0.6667, 0.5, 0.0712], ["C", 0.8333, 0.8333, 0.0712], ["C", 0.6667, 1.0, 0.0712], ["C", 0.8333, 0.3333, 0.0712], ["C", 0.0, 0.6667, 0.0712], ["C", 0.0, 0.1667, 0.0712], ["Si", 0.1667, 0.5, 0.1142], ["Si", 0.3333, 0.8333, 0.1142], ["Si", 0.1667, 1.0, 0.1142], ["Si", 0.3333, 0.3333, 0.1142], ["Si", 0.5, 0.6667, 0.1142], ["Si", 0.5, 0.1667, 0.1142], ["Si", 0.6667, 0.5, 0.1142], ["Si", 0.8333, 0.8333, 0.1142], ["Si", 0.6667, 1.0, 0.1142], ["Si", 0.8333, 0.3333, 0.1142], ["Si", 0.0, 0.6667, 0.1142], ["Si", 0.0, 0.1667, 0.1142], ["C", 0.1667, 0.6667, 0.1285], ["C", 0.3333, 0.0, 0.1285], ["C", 0.1667, 0.1667, 0.1285], ["C", 0.3333, 0.5, 0.1285], ["C", 0.5, 0.8333, 0.1285], ["C", 0.5, 0.3333, 0.1285], ["C", 0.6667, 0.6667, 0.1285], ["C", 0.8333, 0.0, 0.1285], ["C", 0.6667, 0.1667, 0.1285], ["C", 0.8333, 0.5, 0.1285], ["C", 0.0, 0.8333, 0.1285], ["C", 0.0, 0.3333, 0.1285], ["Si", 0.1667, 0.6667, 0.1713], ["Si", 0.3333, 0.0, 0.1713], ["Si", 0.1667, 0.1667, 0.1713], ["Si", 0.3333, 0.5, 0.1713], ["Si", 0.5, 0.8333, 0.1713], ["Si", 0.5, 0.3333, 0.1713], ["Si", 0.6667, 0.6667, 0.1713], ["Si", 0.8333, 0.0, 0.1713], ["Si", 0.6667, 0.1667, 0.1713], ["Si", 0.8333, 0.5, 0.1713], ["Si", 0.0, 0.8333, 0.1713], ["Si", 0.0, 0.3333, 0.1713], ["C", 1.0, 0.5, 0.1854], ["C", 0.1667, 0.8333, 0.1854], ["C", 0.0, 0.0, 0.1854], ["C", 0.1667, 0.3333, 0.1854], ["C", 0.3333, 0.6667, 0.1854], ["C", 0.3333, 0.1667, 0.1854], ["C", 0.5, 0.5, 0.1854], ["C", 0.6667, 0.8333, 0.1854], ["C", 0.5, 1.0, 0.1854], ["C", 0.6667, 0.3333, 0.1854], ["C", 0.8333, 0.6667, 0.1854], ["C", 0.8333, 0.1667, 0.1854], ["Si", 1.0, 0.5, 0.2284], ["Si", 0.1667, 0.8333, 0.2284], ["Si", 0.0, 0.0, 0.2284], ["Si", 0.1667, 0.3333, 0.2284], ["Si", 0.3333, 0.6667, 0.2284], ["Si", 0.3333, 0.1667, 0.2284], ["Si", 0.5, 0.5, 0.2284], ["Si", 0.6667, 0.8333, 0.2284], ["Si", 0.5, 1.0, 0.2284], ["Si", 0.6667, 0.3333, 0.2284], ["Si", 0.8333, 0.6667, 0.2284], ["Si", 0.8333, 0.1667, 0.2284], ["C", 0.1667, 0.6667, 0.2427], ["C", 0.3333, 0.0, 0.2427], ["C", 0.1667, 0.1667, 0.2427], ["C", 0.3333, 0.5, 0.2427], ["C", 0.5, 0.8333, 0.2427], ["C", 0.5, 0.3333, 0.2427], ["C", 0.6667, 0.6667, 0.2427], ["C", 0.8333, 0.0, 0.2427], ["C", 0.6667, 0.1667, 0.2427], ["C", 0.8333, 0.5, 0.2427], ["C", 0.0, 0.8333, 0.2427], ["C", 0.0, 0.3333, 0.2427], ["H", 0.1667, 0.6667, 0.2669], ["H", 0.3333, 0.0, 0.2669], ["H", 0.1667, 0.1667, 0.2669], ["H", 0.3333, 0.5, 0.2669], ["H", 0.5, 0.8333, 0.2669], ["H", 0.5, 0.3333, 0.2669], ["H", 0.6667, 0.6667, 0.2669], ["H", 0.8333, 0.0, 0.2669], ["H", 0.6667, 0.1667, 0.2669], ["H", 0.8333, 0.5, 0.2669], ["H", 0.0, 0.8333, 0.2669], ["H", 0.0, 0.3333, 0.2669], ["O", 0.5892, 0.0011, 0.7729], ["Y", 0.7209, 0.5099, 0.6903], ["O", 0.0201, 0.4044, 0.9117], ["O", 0.7848, 0.114, 0.8387], ["O", 0.345, 0.1698, 0.6577], ["O", 0.2665, 0.863, 0.7619], ["Nb", 0.3808, 0.8632, 0.7931], ["Y", 0.8086, 0.0269, 0.7938], ["O", 0.6657, 0.3403, 0.6581], ["O", 0.9947, 0.9957, 0.962], ["O", 0.5037, 0.4933, 0.6618], ["O", 0.2092, 0.7204, 0.8126], ["O", 0.6089, 0.2649, 0.75], ["O", 0.4567, 0.778, 0.8491], ["O", 0.7929, 0.3011, 0.7074], ["O", 0.5279, 0.5024, 0.8899], ["O", 0.3432, 0.6545, 0.6603], ["Y", 0.0002, 0.1807, 0.9315], ["O", 0.2773, 0.6098, 0.8947], ["Nb", 0.5214, 0.6387, 0.7597], ["O", 0.5221, 0.5422, 0.9627], ["Nb", 0.8511, 0.7438, 0.7454], ["O", 0.4324, 0.9997, 0.8248], ["O", 0.9819, 0.9925, 0.6594], ["O", 0.0021, 0.8359, 0.7786], ["O", 0.4323, 0.4659, 0.7811], ["O", 0.1013, 0.7175, 0.9123], ["Nb", 0.6542, 0.1292, 0.738], ["O", 0.3833, 0.4982, 0.8416], ["O", 0.8533, 0.702, 0.9623], ["O", 0.9849, 0.4828, 0.657], ["O", 0.3296, 0.1759, 0.9636], ["Nb", 0.149, 0.5848, 0.9301], ["O", 0.2335, 0.0369, 0.7133], ["O", 0.8373, 0.5746, 0.7894], ["O", 0.2326, 0.296, 0.7335], ["O", 0.4467, 0.6456, 0.7214], ["Nb", 0.8574, 0.9619, 0.6938], ["O", 0.8387, 0.1637, 0.6564], ["O", 0.5662, 0.2564, 0.8986], ["O", 0.4742, 0.0129, 0.7121], ["Nb", 0.0608, 0.2923, 0.7452], ["Y", 0.401, 0.0846, 0.9292], ["O", 0.8917, 0.8359, 0.9057], ["Y", 0.7888, 0.3339, 0.9291], ["Y", 0.5079, 0.837, 0.6883], ["O", 0.9578, 0.9521, 0.7318], ["Nb", 0.8732, 0.7293, 0.8212], ["O", 0.1661, 0.8505, 0.9645], ["O", 0.705, 0.9821, 0.7133], ["O", 0.6846, 0.8565, 0.6592], ["O", 0.9312, 0.6387, 0.7294], ["Y", 0.609, 0.9691, 0.8785], ["O", 0.6537, 0.3339, 0.9635], ["Nb", 0.0306, 0.8545, 0.9341], ["O", 0.6495, 0.5564, 0.7438], ["O", 0.1057, 0.4441, 0.7113], ["O", 0.8111, 0.3787, 0.8653], ["O", 0.4319, 0.7186, 0.783], ["O", 0.1562, 0.3408, 0.9615], ["O", 0.0552, 0.1696, 0.7803], ["O", 0.7667, 0.7577, 0.706], ["O", 0.0584, 0.3952, 0.8389], ["O", 0.2052, 0.1819, 0.8323], ["O", 0.4994, 0.0105, 0.962], ["O", 0.7151, 0.789, 0.7735], ["O", 0.7858, 0.1545, 0.902], ["Nb", 0.9459, 0.3274, 0.6835], ["O", 0.7787, 0.531, 0.9078], ["O", 0.0168, 0.767, 0.8475], ["O", 0.8452, 0.1916, 0.7574], ["O", 0.162, 0.0205, 0.9143], ["O", 0.2555, 0.0078, 0.8614], ["Y", 0.2139, 0.3781, 0.8111], ["O", 0.9713, 0.1735, 0.7062], ["Y", 0.6727, 0.6492, 0.9266], ["Y", 0.2455, 0.7935, 0.8648], ["O", 0.1921, 0.8597, 0.6597], ["O", 0.5402, 0.3134, 0.8356], ["O", 0.025, 0.1815, 0.8814], ["O", 0.1434, 0.3334, 0.6577], ["O", 0.998, 0.5129, 0.9625], ["Y", 0.1734, 0.056, 0.7588], ["O", 0.298, 0.6584, 0.961], ["O", 0.4857, 0.9906, 0.6567], ["O", 0.8429, 0.6591, 0.6576], ["O", 0.3687, 0.1649, 0.7877], ["Y", 0.0623, 0.6357, 0.7713], ["O", 0.601, 0.7752, 0.8976], ["O", 0.8776, 0.9081, 0.8275], ["O", 0.7123, 0.592, 0.8415], ["Nb", 0.6569, 0.4274, 0.8758], ["Y", 0.5974, 0.3963, 0.7854], ["Nb", 0.3326, 0.0207, 0.6826], ["O", 0.8389, 0.1864, 0.9624], ["Nb", 0.3612, 0.1449, 0.8306], ["O", 0.4123, 0.9321, 0.8961], ["Y", 0.3109, 0.4513, 0.6907], ["Nb", 0.4396, 0.6223, 0.8735], ["O", 0.1162, 0.4552, 0.7712], ["Y", 0.0487, 0.002, 0.8666], ["Nb", 0.9124, 0.2704, 0.8644]]}, "structure_after_r2scan": {"lattice_angstrom": [[9.228, 5.328, 0.0], [-9.228, 5.328, 0.0], [0.0, 0.0, 44.101]], "sites_fractional": [["Si", 0.9956, 0.4967, 0.6206], ["Si", 0.1679, 0.8342, 0.6219], ["Si", 0.9963, 0.9968, 0.622], ["Si", 0.1601, 0.3312, 0.6214], ["Si", 0.3335, 0.6609, 0.6238], ["Si", 0.3348, 0.1682, 0.6203], ["Si", 0.5006, 0.4971, 0.6238], ["Si", 0.6692, 0.8337, 0.6224], ["Si", 0.4979, 0.9958, 0.6203], ["Si", 0.6657, 0.3317, 0.6219], ["Si", 0.8347, 0.6641, 0.6214], ["Si", 0.831, 0.1636, 0.6195], ["C", 0.1673, 0.6654, 0.6092], ["C", 0.3328, 0.9998, 0.6067], ["C", 0.1645, 0.1649, 0.6084], ["C", 0.3325, 0.4961, 0.6085], ["C", 0.4991, 0.8288, 0.608], ["C", 0.5, 0.3334, 0.6073], ["C", 0.6659, 0.6652, 0.6085], ["C", 0.8328, 0.9979, 0.6067], ["C", 0.664, 0.1638, 0.6071], ["C", 0.832, 0.4977, 0.6064], ["C", 0.0013, 0.8331, 0.6078], ["C", 0.9971, 0.3318, 0.606], ["Si", 0.167, 0.6666, 0.5651], ["Si", 0.3331, 1.0, 0.5641], ["Si", 0.1661, 0.1663, 0.5647], ["Si", 0.3336, 0.4994, 0.5651], ["Si", 0.4998, 0.8319, 0.5648], ["Si", 0.5002, 0.3339, 0.5645], ["Si", 0.6659, 0.666, 0.5651], ["Si", 0.8331, 0.9991, 0.5642], ["Si", 0.6661, 0.1664, 0.5643], ["Si", 0.8329, 0.4993, 0.5642], ["Si", 0.0004, 0.8334, 0.5647], ["Si", 0.9995, 0.3332, 0.5639], ["C", 0.1667, 0.5, 0.5501], ["C", 0.3333, 0.8333, 0.5501], ["C", 0.1667, 1.0, 0.5501], ["C", 0.3333, 0.3333, 0.5501], ["C", 0.5, 0.6667, 0.5501], ["C", 0.5, 0.1667, 0.5501], ["C", 0.6667, 0.5, 0.5501], ["C", 0.8333, 0.8333, 0.5501], ["C", 0.6667, 1.0, 0.5501], ["C", 0.8333, 0.3333, 0.5501], ["C", 0.0, 0.6667, 0.5501], ["C", 0.0, 0.1667, 0.5501], ["Si", 0.1667, 0.5, 0.5072], ["Si", 0.3333, 0.8333, 0.5072], ["Si", 0.1667, 1.0, 0.5072], ["Si", 0.3333, 0.3333, 0.5072], ["Si", 0.5, 0.6667, 0.5072], ["Si", 0.5, 0.1667, 0.5072], ["Si", 0.6667, 0.5, 0.5072], ["Si", 0.8333, 0.8333, 0.5072], ["Si", 0.6667, 1.0, 0.5072], ["Si", 0.8333, 0.3333, 0.5072], ["Si", 0.0, 0.6667, 0.5072], ["Si", 0.0, 0.1667, 0.5072], ["C", 0.1667, 0.6667, 0.4929], ["C", 0.3333, 0.0, 0.4929], ["C", 0.1667, 0.1667, 0.4929], ["C", 0.3333, 0.5, 0.4929], ["C", 0.5, 0.8333, 0.4929], ["C", 0.5, 0.3333, 0.4929], ["C", 0.6667, 0.6667, 0.4929], ["C", 0.8333, 0.0, 0.4929], ["C", 0.6667, 0.1667, 0.4929], ["C", 0.8333, 0.5, 0.4929], ["C", 0.0, 0.8333, 0.4929], ["C", 0.0, 0.3333, 0.4929], ["Si", 0.1667, 0.6667, 0.4501], ["Si", 0.3333, 0.0, 0.4501], ["Si", 0.1667, 0.1667, 0.4501], ["Si", 0.3333, 0.5, 0.4501], ["Si", 0.5, 0.8333, 0.4501], ["Si", 0.5, 0.3333, 0.4501], ["Si", 0.6667, 0.6667, 0.4501], ["Si", 0.8333, 0.0, 0.4501], ["Si", 0.6667, 0.1667, 0.4501], ["Si", 0.8333, 0.5, 0.4501], ["Si", 0.0, 0.8333, 0.4501], ["Si", 0.0, 0.3333, 0.4501], ["C", 1.0, 0.5, 0.436], ["C", 0.1667, 0.8333, 0.436], ["C", 0.0, 0.0, 0.436], ["C", 0.1667, 0.3333, 0.436], ["C", 0.3333, 0.6667, 0.436], ["C", 0.3333, 0.1667, 0.436], ["C", 0.5, 0.5, 0.436], ["C", 0.6667, 0.8333, 0.436], ["C", 0.5, 1.0, 0.436], ["C", 0.6667, 0.3333, 0.436], ["C", 0.8333, 0.6667, 0.436], ["C", 0.8333, 0.1667, 0.436], ["Si", 1.0, 0.5, 0.393], ["Si", 0.1667, 0.8333, 0.393], ["Si", 0.0, 0.0, 0.393], ["Si", 0.1667, 0.3333, 0.393], ["Si", 0.3333, 0.6667, 0.393], ["Si", 0.3333, 0.1667, 0.393], ["Si", 0.5, 0.5, 0.393], ["Si", 0.6667, 0.8333, 0.393], ["Si", 0.5, 1.0, 0.393], ["Si", 0.6667, 0.3333, 0.393], ["Si", 0.8333, 0.6667, 0.393], ["Si", 0.8333, 0.1667, 0.393], ["C", 0.1667, 0.6667, 0.3787], ["C", 0.3333, 0.0, 0.3787], ["C", 0.1667, 0.1667, 0.3787], ["C", 0.3333, 0.5, 0.3787], ["C", 0.5, 0.8333, 0.3787], ["C", 0.5, 0.3333, 0.3787], ["C", 0.6667, 0.6667, 0.3787], ["C", 0.8333, 0.0, 0.3787], ["C", 0.6667, 0.1667, 0.3787], ["C", 0.8333, 0.5, 0.3787], ["C", 0.0, 0.8333, 0.3787], ["C", 0.0, 0.3333, 0.3787], ["H", 0.1667, 0.6667, 0.3545], ["H", 0.3333, 0.0, 0.3545], ["H", 0.1667, 0.1667, 0.3545], ["H", 0.3333, 0.5, 0.3545], ["H", 0.5, 0.8333, 0.3545], ["H", 0.5, 0.3333, 0.3545], ["H", 0.6667, 0.6667, 0.3545], ["H", 0.8333, 0.0, 0.3545], ["H", 0.6667, 0.1667, 0.3545], ["H", 0.8333, 0.5, 0.3545], ["H", 0.0, 0.8333, 0.3545], ["H", 0.0, 0.3333, 0.3545], ["Si", 0.9977, 0.5014, 0.0009], ["Si", 0.1718, 0.8392, 0.0011], ["Si", 0.0012, 0.9989, 0.9997], ["Si", 0.1663, 0.3359, 0.9981], ["Si", 0.3259, 0.6625, 0.9983], ["Si", 0.3351, 0.1701, 0.998], ["Si", 0.4994, 0.5029, 0.9986], ["Si", 0.6661, 0.8346, 0.0072], ["Si", 0.5037, 0.0093, 0.9975], ["Si", 0.6648, 0.339, 0.9992], ["Si", 0.8395, 0.6721, 0.0006], ["Si", 0.8348, 0.1721, 0.9997], ["C", 0.166, 0.6687, 0.0143], ["C", 0.3374, 0.0044, 0.0141], ["C", 0.1657, 0.1682, 0.0129], ["C", 0.3329, 0.5018, 0.0133], ["C", 0.497, 0.8342, 0.0116], ["C", 0.4989, 0.3371, 0.0139], ["C", 0.6694, 0.6691, 0.0142], ["C", 0.8344, 0.0026, 0.0137], ["C", 0.6685, 0.1715, 0.0136], ["C", 0.833, 0.5036, 0.0144], ["C", 0.003, 0.8366, 0.015], ["C", 0.001, 0.3361, 0.0144], ["Si", 0.1663, 0.6664, 0.057], ["Si", 0.3346, 0.0016, 0.0566], ["Si", 0.1669, 0.167, 0.0562], ["Si", 0.3324, 0.4993, 0.0563], ["Si", 0.4984, 0.8331, 0.057], ["Si", 0.4991, 0.3334, 0.0564], ["Si", 0.6671, 0.6662, 0.0577], ["Si", 0.8342, 0.0009, 0.0576], ["Si", 0.6666, 0.1681, 0.0564], ["Si", 0.8333, 0.5004, 0.057], ["Si", 0.0011, 0.834, 0.0574], ["Si", 0.0002, 0.334, 0.0568], ["C", 0.1667, 0.5, 0.0712], ["C", 0.3333, 0.8333, 0.0712], ["C", 0.1667, 1.0, 0.0712], ["C", 0.3333, 0.3333, 0.0712], ["C", 0.5, 0.6667, 0.0712], ["C", 0.5, 0.1667, 0.0712], ["C", 0.6667, 0.5, 0.0712], ["C", 0.8333, 0.8333, 0.0712], ["C", 0.6667, 1.0, 0.0712], ["C", 0.8333, 0.3333, 0.0712], ["C", 0.0, 0.6667, 0.0712], ["C", 0.0, 0.1667, 0.0712], ["Si", 0.1667, 0.5, 0.1142], ["Si", 0.3333, 0.8333, 0.1142], ["Si", 0.1667, 1.0, 0.1142], ["Si", 0.3333, 0.3333, 0.1142], ["Si", 0.5, 0.6667, 0.1142], ["Si", 0.5, 0.1667, 0.1142], ["Si", 0.6667, 0.5, 0.1142], ["Si", 0.8333, 0.8333, 0.1142], ["Si", 0.6667, 1.0, 0.1142], ["Si", 0.8333, 0.3333, 0.1142], ["Si", 0.0, 0.6667, 0.1142], ["Si", 0.0, 0.1667, 0.1142], ["C", 0.1667, 0.6667, 0.1285], ["C", 0.3333, 0.0, 0.1285], ["C", 0.1667, 0.1667, 0.1285], ["C", 0.3333, 0.5, 0.1285], ["C", 0.5, 0.8333, 0.1285], ["C", 0.5, 0.3333, 0.1285], ["C", 0.6667, 0.6667, 0.1285], ["C", 0.8333, 0.0, 0.1285], ["C", 0.6667, 0.1667, 0.1285], ["C", 0.8333, 0.5, 0.1285], ["C", 0.0, 0.8333, 0.1285], ["C", 0.0, 0.3333, 0.1285], ["Si", 0.1667, 0.6667, 0.1713], ["Si", 0.3333, 0.0, 0.1713], ["Si", 0.1667, 0.1667, 0.1713], ["Si", 0.3333, 0.5, 0.1713], ["Si", 0.5, 0.8333, 0.1713], ["Si", 0.5, 0.3333, 0.1713], ["Si", 0.6667, 0.6667, 0.1713], ["Si", 0.8333, 0.0, 0.1713], ["Si", 0.6667, 0.1667, 0.1713], ["Si", 0.8333, 0.5, 0.1713], ["Si", 0.0, 0.8333, 0.1713], ["Si", 0.0, 0.3333, 0.1713], ["C", 1.0, 0.5, 0.1854], ["C", 0.1667, 0.8333, 0.1854], ["C", 0.0, 0.0, 0.1854], ["C", 0.1667, 0.3333, 0.1854], ["C", 0.3333, 0.6667, 0.1854], ["C", 0.3333, 0.1667, 0.1854], ["C", 0.5, 0.5, 0.1854], ["C", 0.6667, 0.8333, 0.1854], ["C", 0.5, 1.0, 0.1854], ["C", 0.6667, 0.3333, 0.1854], ["C", 0.8333, 0.6667, 0.1854], ["C", 0.8333, 0.1667, 0.1854], ["Si", 1.0, 0.5, 0.2284], ["Si", 0.1667, 0.8333, 0.2284], ["Si", 0.0, 0.0, 0.2284], ["Si", 0.1667, 0.3333, 0.2284], ["Si", 0.3333, 0.6667, 0.2284], ["Si", 0.3333, 0.1667, 0.2284], ["Si", 0.5, 0.5, 0.2284], ["Si", 0.6667, 0.8333, 0.2284], ["Si", 0.5, 1.0, 0.2284], ["Si", 0.6667, 0.3333, 0.2284], ["Si", 0.8333, 0.6667, 0.2284], ["Si", 0.8333, 0.1667, 0.2284], ["C", 0.1667, 0.6667, 0.2427], ["C", 0.3333, 0.0, 0.2427], ["C", 0.1667, 0.1667, 0.2427], ["C", 0.3333, 0.5, 0.2427], ["C", 0.5, 0.8333, 0.2427], ["C", 0.5, 0.3333, 0.2427], ["C", 0.6667, 0.6667, 0.2427], ["C", 0.8333, 0.0, 0.2427], ["C", 0.6667, 0.1667, 0.2427], ["C", 0.8333, 0.5, 0.2427], ["C", 0.0, 0.8333, 0.2427], ["C", 0.0, 0.3333, 0.2427], ["H", 0.1667, 0.6667, 0.2669], ["H", 0.3333, 0.0, 0.2669], ["H", 0.1667, 0.1667, 0.2669], ["H", 0.3333, 0.5, 0.2669], ["H", 0.5, 0.8333, 0.2669], ["H", 0.5, 0.3333, 0.2669], ["H", 0.6667, 0.6667, 0.2669], ["H", 0.8333, 0.0, 0.2669], ["H", 0.6667, 0.1667, 0.2669], ["H", 0.8333, 0.5, 0.2669], ["H", 0.0, 0.8333, 0.2669], ["H", 0.0, 0.3333, 0.2669], ["O", 0.587, 0.9778, 0.7723], ["Y", 0.7137, 0.5087, 0.689], ["O", 0.009, 0.378, 0.9129], ["O", 0.7692, 0.0519, 0.8409], ["O", 0.3404, 0.1674, 0.6585], ["O", 0.2768, 0.79, 0.7479], ["Nb", 0.3651, 0.8392, 0.7859], ["Y", 0.8017, 0.9954, 0.7934], ["O", 0.6653, 0.3359, 0.6583], ["O", 0.9877, 0.9816, 0.9621], ["O", 0.4999, 0.4891, 0.6617], ["O", 0.1928, 0.695, 0.8026], ["O", 0.6089, 0.2453, 0.7583], ["O", 0.4612, 0.7244, 0.8528], ["O", 0.7886, 0.2925, 0.7102], ["O", 0.544, 0.4686, 0.886], ["O", 0.3431, 0.6516, 0.6612], ["Y", 0.0108, 0.1695, 0.9311], ["O", 0.2695, 0.5767, 0.8971], ["Nb", 0.5218, 0.6183, 0.7613], ["O", 0.5171, 0.5288, 0.9627], ["Nb", 0.8573, 0.7285, 0.7443], ["O", 0.4162, 0.929, 0.8295], ["O", 0.9786, 0.9879, 0.6595], ["O", 0.0096, 0.8289, 0.7772], ["O", 0.4448, 0.4454, 0.7844], ["O", 0.1058, 0.702, 0.9136], ["Nb", 0.6534, 0.1202, 0.7399], ["O", 0.3371, 0.424, 0.8503], ["O", 0.8549, 0.6903, 0.963], ["O", 0.9818, 0.4776, 0.6581], ["O", 0.3374, 0.1672, 0.9619], ["Nb", 0.1408, 0.5611, 0.9314], ["O", 0.2383, 0.0171, 0.7147], ["O", 0.8688, 0.5702, 0.7825], ["O", 0.2315, 0.2726, 0.7335], ["O", 0.4457, 0.6283, 0.7233], ["Nb", 0.8537, 0.948, 0.694], ["O", 0.8335, 0.1641, 0.6567], ["O", 0.5707, 0.2241, 0.898], ["O", 0.4878, 0.0223, 0.7124], ["Nb", 0.0566, 0.263, 0.7454], ["Y", 0.3856, 0.0538, 0.9266], ["O", 0.8894, 0.7941, 0.9043], ["Y", 0.7761, 0.2907, 0.9303], ["Y", 0.5034, 0.8293, 0.6908], ["O", 0.9618, 0.9398, 0.7305], ["Nb", 0.9126, 0.7137, 0.8179], ["O", 0.1708, 0.8464, 0.964], ["O", 0.7069, 0.9712, 0.7141], ["O", 0.6791, 0.8505, 0.66], ["O", 0.9322, 0.6309, 0.7235], ["Y", 0.6155, 0.9151, 0.8836], ["O", 0.6705, 0.3541, 0.9628], ["Nb", 0.0226, 0.8361, 0.935], ["O", 0.6553, 0.541, 0.7441], ["O", 0.0957, 0.4346, 0.7148], ["O", 0.8074, 0.3311, 0.8609], ["O", 0.442, 0.7033, 0.7854], ["O", 0.1589, 0.3388, 0.9613], ["O", 0.0474, 0.1392, 0.7799], ["O", 0.7595, 0.7447, 0.7066], ["O", 0.0347, 0.323, 0.8331], ["O", 0.2142, 0.1228, 0.8227], ["O", 0.512, 0.021, 0.9611], ["O", 0.7179, 0.7681, 0.7734], ["O", 0.7904, 0.1154, 0.9026], ["Nb", 0.9383, 0.3212, 0.6845], ["O", 0.7903, 0.4897, 0.9044], ["O", 0.0517, 0.7596, 0.8466], ["O", 0.8457, 0.1742, 0.7589], ["O", 0.1492, 0.0062, 0.9151], ["O", 0.283, 0.0049, 0.867], ["Y", 0.2187, 0.3376, 0.8101], ["O", 0.9701, 0.1668, 0.7053], ["Y", 0.6726, 0.5916, 0.9277], ["Y", 0.2639, 0.7698, 0.8656], ["O", 0.1882, 0.8561, 0.6597], ["O", 0.5402, 0.2673, 0.8319], ["O", 0.0321, 0.1534, 0.8806], ["O", 0.1401, 0.3331, 0.6583], ["O", 0.9929, 0.4999, 0.9633], ["Y", 0.1753, 0.0438, 0.7598], ["O", 0.2944, 0.6503, 0.9613], ["O", 0.4821, 0.9821, 0.6575], ["O", 0.8412, 0.66, 0.6574], ["O", 0.3434, 0.0254, 0.7862], ["Y", 0.0748, 0.5915, 0.7577], ["O", 0.5868, 0.7173, 0.9043], ["O", 0.8865, 0.8704, 0.8273], ["O", 0.7444, 0.55, 0.8345], ["Nb", 0.6658, 0.3887, 0.8729], ["Y", 0.6382, 0.4113, 0.7894], ["Nb", 0.3329, 0.0162, 0.6818], ["O", 0.8444, 0.1709, 0.9629], ["Nb", 0.3707, 0.0865, 0.8294], ["O", 0.4216, 0.8973, 0.8982], ["Y", 0.3083, 0.4447, 0.6908], ["Nb", 0.4274, 0.5716, 0.8775], ["O", 0.1316, 0.4247, 0.7719], ["Y", 0.0625, 0.978, 0.8658], ["Nb", 0.9025, 0.2196, 0.8624]]}, "definitions": "The barrier for holes is the channel's valence edge less the insulator's, and that for electrons is the insulator's conduction edge less the channel's. By our own rule, the glass's valence edge passes over one filled level for every 20 anions, which in oxides usually puts it 0.2 to 0.7 eV under the highest, and with nitrogen can put it further. Its conduction edge passes over up to as many empty levels that are spread over fewer than ten atoms.", "run_times": ["r²SCAN and HSE06 on the channel's crystal (8 atoms): 8 s on 16 vCPUs (Intel Xeon).", "melt, quench and vibrations of the glass with PET-MAD, 6 runs (96 atoms): 883 to 2,058 s each on 4 vCPUs (AMD EPYC, Intel Xeon).", "r²SCAN relaxation of the glass in the DFT code, 6 runs (96 atoms): 120 to 1,867 s each on 16 vCPUs (AMD EPYC, Intel Xeon).", "levels of the glass in the DFT code, once with HSE06 and twice with dielectric-dependent PBE0, 6 runs (96 atoms): 196 to 707 s each on 16 vCPUs (AMD EPYC, Intel Xeon).", "melt and quench of the insulator on the channel with PET-MAD, 10 runs (270 atoms): 675 to 1,665 s each on 16 vCPUs (AMD EPYC, Intel Xeon).", "r²SCAN relaxation of the stack in the DFT code, 10 runs (366 atoms): 184 to 508 s each on 16 vCPUs (AMD EPYC, Intel Xeon)."]}